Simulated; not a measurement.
{"material": "amorphous Si₆₆Zr₂₂Ba₁₂ oxynitride with 66% N", "nominal_atomic_percent": {"Ba": 4.97, "N": 38.65, "O": 19.91, "Si": 27.35, "Zr": 9.12}, "how_its_cells_were_made": "The learned potential PET-MAD-S 1.6 cooled 6 melts of about 99 atoms (starting temperature 3700 to 4400 K) at 81 to 96 K/ps, with its pressure corrected to DFT's, to 45% of their starting temperature, and then to 300 K in a few ps. VASP, in r²SCAN+rVV10 without spin, then relaxed each glass's atoms and volume at 0 K. Springs kept the hot anions from pairing. So fast a quench leaves more disorder than a real glass has, and the composition may really crystallise or unmix.", "cell": "Number 6 of 6. One cell's values scatter about the glass's.", "atoms_in_the_cell": {"Ba": 5, "N": 38, "O": 20, "Si": 27, "Zr": 9}, "structure": {"method": "A learned potential's quench, last relaxed in r²SCAN+rVV10 by our DFT code.", "cubic_cell_side_angstrom": 10.919, "positions_angstrom": {"Ba": [[9.75, 7.63, 3.66], [8.38, 3.7, 4.65], [9.08, 1.62, 8.96], [9.37, 5.54, 8.21], [2.49, 7.65, 1.17]], "N": [[2.97, 5.21, 10.38], [6.31, 9.22, 3.01], [5.92, 8.26, 8.79], [8.93, 10.71, 2.45], [3.46, 7.97, 9.67], [2.34, 1.74, 3.15], [8.5, 2.89, 0.85], [2.72, 6.44, 4.89], [2.92, 7.74, 7.03], [0.36, 10.18, 4.07], [5.05, 2.47, 3.2], [5.69, 6.99, 0.53], [0.88, 4.16, 0.94], [1.28, 5.66, 7.2], [2.13, 10.0, 6.25], [1.38, 4.06, 4.7], [3.11, 4.47, 2.51], [9.71, 4.76, 2.42], [4.76, 5.92, 7.12], [5.22, 8.02, 5.24], [7.84, 10.57, 10.35], [2.05, 1.69, 5.81], [10.63, 1.99, 3.64], [10.6, 6.89, 0.77], [10.47, 9.91, 10.77], [9.35, 0.37, 5.43], [4.29, 0.01, 4.67], [9.1, 7.85, 9.46], [7.03, 0.39, 7.33], [3.47, 2.66, 0.75], [5.47, 9.38, 0.43], [4.03, 0.32, 7.59], [6.92, 0.67, 4.35], [6.48, 0.7, 1.58], [5.37, 2.25, 6.0], [8.2, 8.4, 1.13], [8.11, 5.7, 0.21], [7.69, 9.2, 5.95]], "O": [[0.27, 7.95, 5.92], [7.25, 7.0, 7.0], [1.73, 10.23, 1.46], [9.63, 9.88, 8.04], [7.06, 4.37, 2.43], [5.24, 0.76, 10.13], [0.87, 8.75, 8.67], [0.44, 0.76, 7.79], [2.29, 2.61, 8.46], [6.38, 5.62, 9.07], [5.83, 4.13, 0.03], [0.14, 3.21, 7.0], [1.08, 6.13, 2.87], [10.04, 5.25, 5.7], [7.62, 3.86, 7.22], [0.37, 1.42, 0.31], [7.58, 6.72, 4.44], [2.22, 0.01, 9.95], [5.28, 2.49, 8.52], [3.51, 8.92, 3.23]], "Si": [[5.03, 8.17, 10.25], [5.98, 6.78, 8.0], [5.37, 1.44, 4.49], [0.99, 10.86, 0.16], [0.09, 5.51, 1.63], [5.51, 1.19, 7.41], [7.19, 10.79, 2.85], [3.53, 2.76, 2.52], [2.59, 4.21, 0.76], [7.74, 10.9, 5.75], [9.06, 7.19, 0.17], [6.43, 5.6, 10.76], [4.0, 7.02, 5.91], [1.28, 2.05, 7.32], [8.37, 4.51, 1.45], [1.31, 2.36, 4.35], [8.9, 10.0, 0.72], [1.59, 7.05, 6.2], [6.27, 10.84, 0.1], [4.88, 9.27, 4.05], [10.32, 9.02, 9.29], [3.19, 0.35, 6.07], [0.51, 4.57, 6.12], [2.19, 5.24, 3.75], [6.46, 8.36, 1.42], [6.96, 7.74, 5.46], [10.0, 0.37, 3.83]], "Zr": [[2.87, 6.14, 8.68], [7.64, 9.26, 8.14], [2.75, 9.49, 8.27], [6.28, 2.77, 1.43], [0.1, 10.05, 6.28], [3.54, 1.73, 9.79], [2.21, 10.55, 3.39], [5.75, 3.92, 7.23], [10.45, 2.7, 1.63]]}}, "density": {"method": "The volume that VASP's r²SCAN+rVV10 gave after the learned potential's quench.", "known_error": "It was 4% from the measured density (root mean square) in 45 oxide glasses and dense films.", "g_per_cm3": 3.98}, "thermal_conductivity": {"method": "Calculated by the harmonic theory of Allen and Feldman, in r²SCAN+rVV10 without spin, by our plane-wave PAW DFT code. That relaxed the cell's atoms again at its volume, to 0.003 eV/Å, and found its force constants by perturbation theory, at 500 eV and Γ. They were interpolated to 4×4×4 wavevectors, with the long-ranged forces of the Born charges. A mode's diffusivity sums its couplings to the others by the heat flux, and we gave that sum's delta function a Gaussian's standard deviation of 1.5 meV, which is four spacings of the lower half of the modes. The modes have Bose–Einstein statistics, and the structure is frozen at every temperature. Anharmonicity, the long free paths of sound waves, any electrons' heat and a film's interfaces are left out.", "known_error": "It usually reads low, and it failed its check on films. For about 55 bulk oxide glasses at room temperature, it gave a median 0.8 of the measured value, and 0.65 to 1.1 for eight in ten. About a quarter of those were measured as diffusivities, which we multiplied by our own heat capacities. For 19 oxide and nitride films the median was 0.8 too, but that range was 0.5 to 1.6, and it predicted the changes between one laboratory's films no better than assuming none. In–Zn and In–Ga–Zn oxides read 0.45 to 0.75, and no oxide of Hf or Zr could be checked. Other temperatures are nearly unchecked, and the cold values can be much lower still, as Si₃N₄'s was at 100 K.", "at_300_k_w_per_m_k": 0.747, "along_x_y_and_z_at_300_k_w_per_m_k": [0.734, 0.718, 0.79], "by_temperature_w_per_m_k": {"100 K": 0.335, "150 K": 0.486, "200 K": 0.599, "250 K": 0.683, "300 K": 0.747, "400 K": 0.835, "500 K": 0.889, "600 K": 0.923}}, "dielectric_response": {"method": "Perturbation theory in r²SCAN+rVV10 by our DFT code, on a shifted 2×2×2 mesh, with the ions' part from the harmonic modes at Γ. One soft mode can dominate that part in a cell.", "known_error": "These weren't themselves checked against measurements. In 356 oxide cells both constants were a median 2% above those of a method in VASP, whose static constant erred by about 25% against measured oxides. That one was 1.6 to 1.8 times too high for five of nine films with much La or Zr, and only 0.4 to 0.6 of the four highest measured constants, those of Nb₂O₅, SrTa₂O₆, LaLuO₃ and a bismuth borate.", "electronic_dielectric_constant": 4.2, "static_dielectric_constant": 11.9, "mean_born_charges_e": {"Ba": 2.81, "N": -2.59, "O": -2.18, "Si": 3.22, "Zr": 4.55}}, "run_times": ["r²SCAN+rVV10 relaxation, perturbation theory with a field and Allen–Feldman sums in our DFT code (99 atoms): 424 s on 16 vCPUs (AMD EPYC)."]}